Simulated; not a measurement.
{"formula": "La2Co3CuGe4", "space_group": "P-4m2", "property": "plasma frequency and Fermi velocity", "method": {"name": "r²SCAN", "program": "The DFT code and BoltzTraP2 26.3.1", "known_error": "In our tests on 28 metals, its plasma frequencies missed the measured ones by 13% in the median and were mostly too high, most of all in the magnets Fe and FeSn, at 1.7 and 2.6 times the measured."}, "notes": ["BoltzTraP2 interpolated the bands from 1008 irreducible k-points. The sums over the Fermi surface are at 300 K, without spin–orbit coupling. The plasma frequency is Drude's, unscreened. All electrons are taken to have one mean free path λ, which isn't calculated. Correlations that make electrons heavier are left out.", "These are the figures of the magnetic order that is given, and can change much with that order.", "The remaining notes are on the crystal's structure and ground state.", "r²SCAN puts the magnetic metals Cr, Fe and Co too low in energy beside many of their compounds, so one that has been made can seem unstable, most of all where that element is among its competing phases.", "r²SCAN can give a metal moments that are too large, or that the real one lacks, and can choose the wrong order."], "structure": {"cell": {"a": 4.206, "c": 9.787}, "sites": [["La", "2g", 0, 0.5, 0.2532], ["Co", "1a", 0, 0, 0], ["Co", "2g", 0, 0.5, 0.619], ["Cu", "1b", 0.5, 0.5, 0], ["Ge", "1c", 0.5, 0.5, 0.5], ["Ge", "1d", 0, 0, 0.5], ["Ge", "2g", 0, 0.5, 0.8627]], "relaxed_in": "r²SCAN", "starting_structure": "a calculated one from the Alexandria database"}, "values": {"plasma_frequency_eV": 2.52, "rms_fermi_velocity_1e5_m_per_s": 2.58, "resistivity_times_mean_free_path_1e-16_ohm_m2": 21.8, "lowest_plasma_frequency_eV": 1.57, "highest_plasma_frequency_eV": 2.88, "resistivity_times_mean_free_path_along_best_axis_1e-16_ohm_m2": 17.5, "resistivity_times_mean_free_path_along_worst_axis_1e-16_ohm_m2": 43.2}, "ground_state": {"method": "r²SCAN", "program": "dft", "energy_above_hull_meV_per_atom": 70, "magnetic_order": "antiferromagnetic"}, "notes_on_the_results": {"notes": ["The plasma frequency is 2.88 eV in the ab plane and 1.57 along c, with a root mean square of 2.52. On their own k-mesh, these sums have 0.63 states per eV and atom at the Fermi level.", "The resistivity times λ is 17.5 × 10⁻¹⁶ Ω m² in the ab plane and 43.2 along c, with a harmonic mean of 21.8."]}, "run_times": {"this_property": ["r²SCAN single point with band energies, 12 runs (20 atoms, 294 k-points, spin-polarised): from 72 s (bands at 32 k-points) to 12 min (bands at 320 k-points) on 16 vCPUs (Intel Xeon), summing to 62 min.", "BoltzTraP2, band interpolation and Boltzmann transport, 5 runs (20 atoms, 24 bands): from 6 s (32 irreducible k-points) to 21 s (1,008 irreducible k-points) on 4 vCPUs (AMD EPYC), summing to 50 s.", "Together these used 17 vCPU-hours."]}}